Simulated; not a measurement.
{"formula": "Ta4Nb5Mo", "space_group": "P4/mmm", "property": "electric field gradients and quadrupole couplings", "method": {"name": "r²SCAN", "program": "dft", "known_error": "In our tests on 74 crystals, 83 quadrupole couplings of various elements lay typically 10% from the measured ones, and within 25% four times in five, though small ones can be far off."}, "notes": ["Spin–orbit coupling is left out, which can move the gradients at and beside Ta. In our tests it moved some heavy elements' by next to nothing, and Bi's in Bi₂Se₃ by over half."], "caution": "Some of these results are doubtful; see the notes after them.", "structure": {"cell": {"a": 3.278, "c": 16.517}, "sites": [["Ta", "2g", 0, 0, 0.101], ["Ta", "2g", 0, 0, 0.3019], ["Nb", "1c", 0.5, 0.5, 0], ["Nb", "2h", 0.5, 0.5, 0.2018], ["Nb", "2h", 0.5, 0.5, 0.4051], ["Mo", "1b", 0, 0, 0.5]], "relaxed_in": "r²SCAN", "starting_structure": "a calculated one from the Alexandria database"}, "values": {"sites": null}, "ground_state": {"method": "r²SCAN", "program": "dft", "energy_above_hull_meV_per_atom": 29, "magnetic_order": "none"}, "notes_on_the_results": {"notes": ["The gradients are for atoms at rest. Vzz is the tensor's principal value of largest size, in 10²¹ V/m², and η its asymmetry. C_Q is the size of eQVzz/h, for ⁹³Nb, which has spin 9/2 and Q = −320 mb (Stone, IAEA, INDC(NDS)-0833, 2021). A site's number counts its element's sites in the structure's order. None is given as a value, since a gradient at Nb didn't settle.", "The gradient at Nb1 didn't settle, since its Vzz of about +0.23 changes by 0.08 on a coarser mesh of k-points.", "At Nb2, Vzz = +0.89 along c and η = 0, so ⁹³Nb has C_Q = 6.87 MHz and its highest NQR line at 1.15 MHz.", "At Nb3, Vzz = −0.32 along c and η = 0, so ⁹³Nb has C_Q = 2.49 MHz and its highest NQR line at 0.415 MHz.", "By Löwdin's projections, Nb2's d orbitals hold 4.42 electrons, and dxy + dx²−y² − (dxz + dyz)/2 − dz² is +0.01, with z along the axis of Vzz; Nb3's d orbitals hold 4.33 electrons, and dxy + dx²−y² − (dxz + dyz)/2 − dz² is −0.02, with z along the axis of Vzz. These counts move charge from anions to cations, so they compare only between sites with like neighbours, and to about 0.03 electron. A positive imbalance makes Vzz more positive, but uneven p orbitals, which aren't counted, often outweigh it.", "Vzz at other sites: Ta1 +1.19, Ta2 +2.02, Mo −2.37.", "At another element's site that isn't called unsure, a coarser mesh of k-points may change the gradient by up to a quarter, or by 0.04 × 10²¹ V/m² where it is small."]}, "run_times": {"this_property": ["r²SCAN single point with electric field gradients, 2 runs (10 atoms): 11 s (1,176 k-points) and 15 s (2,352 k-points) on 16 vCPUs (AMD EPYC).", "r²SCAN single point (10 atoms, 484 k-points): 22 s on 4 vCPUs (AMD EPYC).", "Together these used 8.4 vCPU-minutes."]}}